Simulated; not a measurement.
{"formula": "Fe3TiSn2(PO4)6", "space_group": "R3", "property": "relaxed structure and formation energy", "method": {"name": "r²SCAN+U (U = 2.5 eV on Fe and 1.4 eV on Ti)", "program": "dft", "known_error": "On oxides and halides with a U in our tests, it missed measured formation enthalpies by 0.03 eV per atom and volumes by 1% on average. Its competing phases and elements may have used any of our builds. Put on one zero, their energies agreed within 0.13 meV per atom in nine of ten, but about one magnetic run in fifty ended in another state."}, "notes": ["A learned potential took the relaxation's first steps, and DFT finished it. No distortion of lower symmetry was looked for, except any that an order of spins or orbitals brings, so the crystal may be unstable against one.", "The values with spin–orbit coupling rest on a further run, with no atom moved and the spins started along c. All the others leave it out.", "The hull is built from a list of measured and predicted phases of these elements, in the same method. Most of those were relaxed by a learned potential and then loosely by DFT, which in a few left the potential's cell as it was.", "The energies of the metals with a U, and of O₂, F₂ and Cl₂, each have a shift that is fitted to measured formation enthalpies.", "A label such as Fe1 counts that element's sites, in the structure's order.", "The formation energy is relative to Fe's fitted energy, Ti's fitted energy, grey Sn, black P (measured enthalpies usually start from red P or else from white P, which lies higher) and O₂'s fitted energy.", "Its gap is called direct or indirect in the zone of the magnetic cell, which is twice as large as the crystal's primitive cell and folds its bands.", "In our tests on oxides, the gap in r²SCAN with a U missed measured ones by 0.5 eV on average, and was about as often too wide as too narrow.", "r²SCAN+U can choose the wrong magnetic order, or give one to a crystal that really has none."], "values": {"formation_energy_eV_per_atom": -2.283, "energy_above_hull_meV_per_atom": 79, "band_gap_eV": 0.61, "gap_is_direct": true, "least_direct_gap_eV": 0.61, "density_g_per_cm3": 3.66, "volume_Å3_per_atom": 12.89, "magnetic_order": "antiferromagnetic", "kind_of_order_is_decided_in_this_method": true, "net_moment_μB_per_formula_unit": 0.0, "formation_energy_with_spin_orbit_eV_per_atom": -2.281, "band_gap_with_spin_orbit_eV": 0.61, "dimensions_of_bonding": 3, "is_polar": true, "nearest_neighbours_Å": {"P–O": 1.52, "Fe–O": 1.9, "Ti–O": 1.92, "Sn–O": 2.24}, "neighbours": {"Fe1 and Fe3": "6 O at 1.90 to 2.10 Å [FeO₆ octahedron, uneven bonds, angles 76 to 100°]", "Fe2": "6 O (3 at 1.95 and 3 at 2.13 Å) [FeO₆ octahedron, angles 75 to 98°]", "Ti": "6 O (3 at 1.92 and 3 at 1.94 Å) [TiO₆ octahedron]", "Sn1": "6 O (3 at 2.32 and 3 at 2.36 Å)", "Sn2": "6 O (3 at 2.24 and 3 at 2.84 Å) [distorted SnO₃ trigonal pyramid]", "P1 and P2": "4 O at 1.52 to 1.56 Å", "O1, O2 and O5": "1 P at 1.52 Å and 1 Fe at 1.90 to 1.95 Å (P–O–Fe 144 to 150°)", "O3": "1 P at 1.54 Å, 1 Ti at 1.94 Å (P–O–Ti 148°) and 1 Sn at 2.84 Å", "O4, O7 and O8": "1 P at 1.55 to 1.56 Å, 1 Fe at 2.10 to 2.13 Å and 1 Sn at 2.24 to 2.36 Å", "O6": "1 P at 1.52 Å and 1 Ti at 1.92 Å (P–O–Ti 156°)"}, "shortest_distances_of_other_pairs_Å": {"Fe–Sn": 3.08, "Ti–Sn": 3.52}, "lowest_mixture_of_other_formulas": [{"formula": "Fe2P2O7", "space_group": "P2_1/c", "share_of_atoms": 0.42, "formation_energy_eV_per_atom": -2.231, "structure_is_from": "the Materials Project"}, {"formula": "SnP2O7", "space_group": "P-1", "share_of_atoms": 0.243, "formation_energy_eV_per_atom": -2.341, "structure_is_from": "the Materials Project"}, {"formula": "FeTi4(PO4)6", "space_group": "R-3", "share_of_atoms": 0.243, "formation_energy_eV_per_atom": -2.76, "structure_is_from": "the Materials Project"}, {"formula": "SnO2", "space_group": "P4_2/mnm", "share_of_atoms": 0.094, "formation_energy_eV_per_atom": -1.968, "structure_is_from": "the Materials Project"}], "energy_above_that_mixture_meV_per_atom": 79}, "structure": {"cell": {"a": 8.529, "c": 22.103}, "sites": [["Fe", "3a", 0, 0, 0], ["Fe", "3a", 0, 0, 0.197], ["Fe", "3a", 0, 0, 0.4968], ["Ti", "3a", 0, 0, 0.7015], ["Sn", "3a", 0, 0, 0.3489], ["Sn", "3a", 0, 0, 0.8607], ["P", "9b", 0.0449, 0.3756, 0.2642], ["P", "9b", 0.04, 0.662, 0.7617], ["O", "9b", -0.0006, 0.1989, 0.5385], ["O", "9b", 0.0524, 0.8351, 0.0404], ["O", "9b", 0.045, 0.8433, 0.7535], ["O", "9b", 0.0052, 0.1769, 0.2659], ["O", "9b", 0.1371, 0.6733, 0.8208], ["O", "9b", 0.1613, 0.4672, 0.3195], ["O", "9b", 0.1789, 0.4699, 0.6013], ["O", "9b", 0.1561, 0.6597, 0.0965]], "relaxed_in": "r²SCAN+U (U = 2.5 eV on Fe and 1.4 eV on Ti)", "before_relaxation": {"source": "a calculated one from the Materials Project", "space_group": "R3", "cell": {"a": 8.674, "c": 22.163}, "sites": [["Fe", "3a", 0, 0, 0], ["Fe", "3a", 0, 0, 0.2017], ["Fe", "3a", 0, 0, 0.4996], ["Ti", "3a", 0, 0, 0.7046], ["Sn", "3a", 0, 0, 0.3517], ["Sn", "3a", 0, 0, 0.8556], ["P", "9b", 0.0442, 0.3774, 0.2683], ["P", "9b", 0.0437, 0.6669, 0.7663], ["O", "9b", 0.006, 0.1978, 0.5432], ["O", "9b", 0.0111, 0.8125, 0.0426], ["O", "9b", 0.0215, 0.8343, 0.7634], ["O", "9b", 0.0271, 0.1883, 0.2703], ["O", "9b", 0.1418, 0.6772, 0.8253], ["O", "9b", 0.1517, 0.4765, 0.3252], ["O", "9b", 0.1668, 0.4764, 0.6033], ["O", "9b", 0.1698, 0.6885, 0.0996]]}}, "notes_on_the_results": {"notes": ["Through its 6 O, each Fe shares a face with 1 Sn, and corners with 6 P. Through its 6 O, Ti shares a face with 1 Sn, and corners with 6 P. Through its 6 O, Sn1 shares faces with 2 Fe, and corners with 6 P. Through its 6 O, Sn2 shares faces with 1 Fe and 1 Ti, and corners with 6 P. Through its 4 O, each P shares corners with 3 Fe, 1 Ti and 2 Sn.", "No other structure of this formula was found to lie lower.", "Occupations of the d shells' natural orbitals, out of 1 for each spin, with U = 2.5 eV on Fe and 1.4 eV on Ti: Fe1, majority 1.00, 0.99 × 4 and minority 0.22 × 2, 0.10 × 2, 0.08; Fe2, majority 1.00, 0.99 × 4 and minority 0.21 × 2, 0.10 × 2, 0.07; Fe3, majority 1.00, 0.99 × 4 and minority 0.21 × 2, 0.10 × 2, 0.07; Ti, 0.27 × 2, 0.16 × 3 in both spins."]}, "run_times": {"relaxation_and_ground_state": ["The learned potential PET-OMat, first guess at the structure, which DFT may not use (36 atoms): 18 s on 4 vCPUs (AMD EPYC).", "r²SCAN+U single point, 23 runs (spin-polarised): from 11 s (36 atoms, 3×3×3 k-mesh, light settings) to 68 s (72 atoms, 16 k-points, light settings) on 16 vCPUs (AMD EPYC), summing to 12 min.", "r²SCAN+U search for the lowest filling of the orbitals (36 atoms, 9 k-points, spin-polarised, light settings): 98 s on 4 vCPUs (AMD EPYC).", "r²SCAN+U relaxation (36 atoms, 50 k-points, spin-polarised, 10 steps): 65 s on 16 vCPUs (AMD EPYC).", "r²SCAN+U single point (36 atoms, 3×3×3 k-mesh, light settings): 48 s on 4 vCPUs (AMD EPYC).", "r²SCAN+U single point with band energies, 3 runs (72 atoms, spin-polarised): from 38 s (16 k-points, bands at 8 k-points) to 3.6 min (49 k-points, bands at 51 k-points) on 16 vCPUs (AMD EPYC), summing to 5.0 min.", "r²SCAN+U+SOC single point with band energies (72 atoms, 16 k-points, bands at 8 k-points): 2.7 min on 16 vCPUs (AMD EPYC).", "Together these used 5.8 vCPU-hours."]}}